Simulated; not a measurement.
{"step": "CH3CH2CH* → CH3CH2C* + H*", "face": "TaSi₂(10-12)", "about": "Part of a network of reactions for the thermal atomic layer deposition of TaSi2 on itself. The slab was cut from the crystal at rev-vdW-DF2's lattice (a = 4.800, c = 6.586 Å), and is 7.6 Å thick, with its lowest 52% of atoms held and Si outermost. In rev-vdW-DF2 it had the lowest surface energy of 24 endings of 6 low-index faces that aren't polar, each in its smallest cell, at chemical potentials midway between those of the film's equilibria with its two neighbouring solids. In rev-vdW-DF2's tests of this slab with Cl, CO and an adatom, a finer k-mesh than the energies' moved an energy of adsorption by up to 0.009 eV (0.6%), a wider cell (where the site was the same) by 0.01 eV (0.7%), and more held layers by 0.06 eV (3.8%), where the percentages are of those energies' mean size.", "method": "Plane-wave PAW DFT in our DFT code. rev-vdW-DF2 made the structures and vibrations, from starts that learned potentials proposed, and r²SCAN+rVV10, optB88-vdW and RPBE are single points on those structures. optB88-vdW is close kin to rev-vdW-DF2, so their agreement shows little, and RPBE has no dispersion, so it binds large fragments too weakly. A star marks what is adsorbed. Each fragment is alone in its cell on a clean face, where a film that grows is crowded and rough. Energies are electronic, with no zero-point energy unless they say so. The slab is Ta27Si60, with its lowest 45 atoms held, in a cell of 1.53 nm² by 25 Å, with a dipole correction. Its k-mesh is 2×2 shifted for structures and 3×3 shifted for energies, which are extrapolated from a Gaussian smearing of 0.2 eV. Each energy had a search for lower electronic states. rev-vdW-DF2's also tested for a magnet, and the other methods have spin only where it found one. Wavenumbers are with the slab held still, so by the reduced mass the stretch of a bond to one of its atoms is too low, by up to about half where that atom is much the lighter. Reactants and products are each at their lowest found, and apart, from runs that aren't among those timed here. Atoms count as bonded within 1.22 times the sum of their covalent radii plus 0.1 Å, and hollows of different stacking aren't told apart.", "search": "The learned potential PET-MAD began 18 scans and 40 guesses with the bonds half made, and refined the lowest, which it also tried at 24 other places. Another learned potential climbed from 32 copies of the lowest tops. DFT tried 4 of the lowest paths, and a lower one may exist. Moves between sites and conformers are taken to be faster than the step. One calculator jumped between all these structures, which is the likely cause of any warning on its trajectory's energy.", "known_errors": ["Against 15 barriers of small molecules on Ru, Rh, Ir and NiAl, derived from measurements (three are those of functionals that match molecular beams, one of them RPBE), the mean absolute error was 0.41 eV (46% of the mean size) in rev-vdW-DF2, 0.50 (55%) in r²SCAN+rVV10, 0.35 (39%) in optB88-vdW and 0.16 (18%) in RPBE. On average rev-vdW-DF2 put the 7 from the gas 0.56 eV (77%) too low, the 5 splittings on the surface 0.29 eV (31%) too low and the 3 recombinations 0.28 eV (22%) too high. In rev-vdW-DF2, 29 differences between them of over 0.2 eV (0.87 on average) were 58% off, and 86% had the right sign. So rev-vdW-DF2 missed our pass mark (0.2 eV and 25%, with differences under 50% off and 85% right in sign). RPBE met it. Trends between faces are barely tested. No measured case had a halogen, a precursor or a large ligand, or was on Mo or a silicide.", "A random 162 steps were searched again on PET-MAD alone, about three times as hard and from another seed. In rev-vdW-DF2 its top was over 0.1 eV lower (about 14% of a typical barrier) in 24, and that much higher in 11. Only 10 of the lower ones were converged saddles that lead to the products, and those were at most 0.5 eV lower.", "As a test of the program alone, VASP made r²SCAN+rVV10 single points on the same structures for 1099 steps of smaller fragments without spin. Its barriers differed from our DFT code's by a mean 0.004 eV (0.6% of their mean size), and by at most 0.03."], "outcome": "The top is a saddle that was converged on DFT's forces, with a negative curvature along its mode. DFT relaxations from its two sides gave the structures before and after it. Those could stop at 0.05 eV/Å, so either may be a shelf and no true minimum.", "top_above_the_reactants_eV": {"rev-vdW-DF2": 0.41, "r²SCAN+rVV10": 0.48, "optB88-vdW": 0.48, "RPBE": 0.53, "range": "0.12 eV, 25% of their mean size (0.07 eV without RPBE)"}, "reaction_energy_eV": {"rev-vdW-DF2": -0.24, "r²SCAN+rVV10": -0.27, "optB88-vdW": -0.24, "RPBE": -0.15, "range": "0.12 eV, 53% of their mean size (0.03 eV without RPBE)", "signs": "agree"}, "rates": {"about": "By transition-state theory, at kT/h over the highest in free energy of the top and the two sides, with no tunnelling, diffusion or count of equivalent paths. Where two fragments meet, a constant is per site, and is to be multiplied by both coverages. The adsorbate's atoms vibrate harmonically on a rigid slab, with imaginary modes and those under 50 cm⁻¹ raised to that, which understates the entropy of what is loosely bound.", "°C": [200, 300, 400], "forward": {"rev-vdW-DF2_zero_point_change_to_the_top_eV": -0.14, "rev-vdW-DF2_prefactor_over_the_top_at_300_°C_per_s": "7.2e+12", "log10_rate_constant_per_s": {"rev-vdW-DF2": [9.8, 10.4, 10.8], "r²SCAN+rVV10": [9.2, 9.9, 10.4], "optB88-vdW": [9.1, 9.9, 10.4], "RPBE": [8.6, 9.4, 10.0], "range": [1.2, 1.0, 0.8], "range_without_RPBE": [0.7, 0.5, 0.4]}}, "backward": {"rev-vdW-DF2_zero_point_change_to_the_top_eV": -0.04, "rev-vdW-DF2_prefactor_over_the_top_at_300_°C_per_s": "7.1e+12", "log10_rate_constant_per_s": {"rev-vdW-DF2": [6.2, 7.4, 8.2], "r²SCAN+rVV10": [5.3, 6.6, 7.6], "optB88-vdW": [5.5, 6.9, 7.8], "RPBE": [5.9, 7.2, 8.1], "range": [0.9, 0.8, 0.6], "range_without_RPBE": [0.9, 0.8, 0.6]}}}, "in_rev-vdW-DF2": {"apart": {"CH3CH2CH*": "C to 2 Si and 1 Ta; H to 1 Ta", "CH3CH2C*": "C to 2 Si and 1 Ta", "H*": "H to 1 Si and 1 Ta"}, "along_the_path": {"before": {"eV_against_the_top_on_the_structures_mesh": -0.21, "parting_C1–H2_Å": 1.18, "bonded": "C to 1 Si and 2 Ta; H to 1 Ta"}, "top": {"eV_against_the_top_on_the_structures_mesh": 0.0, "parting_C1–H2_Å": 1.54, "bonded": "C to 1 Si and 2 Ta; H to 1 Ta"}, "after": {"eV_against_the_top_on_the_structures_mesh": -0.45, "parting_C1–H2_Å": 2.47, "bonded": "C to 1 Si and 2 Ta; H to 1 Si and 1 Ta"}}, "at_the_top": {"bonds_to_the_slab_Å": {"C1–Si(s)": [1.86], "C1–Ta(s)": [2.29, 2.31], "H2–Ta(s)": [1.84]}, "own_bonds_Å": {"C1–C3": 1.53, "C3–H4": 1.1, "C3–H5": 1.11, "C3–C6": 1.53, "C6–H7": 1.1, "C6–H8": 1.1, "C6–H9": 1.1}, "bader_charge_e": -1.41, "bader_charges_e": {"C1": -1.32, "H2": -0.16, "C3": 0.07, "H4": -0.01, "H5": -0.01, "C6": 0.03, "H7": -0.01, "H8": -0.0, "H9": -0.01}, "work_function_eV": {"clean": 4.94, "with_it": 4.7}, "d_band_centre_of_the_bonded_atoms_when_clean_eV": 0.59, "largest_move_of_a_slab_atom_Å": 0.19, "wavenumbers_cm-1": "933i 77 92 183 221 265 332 496 529 648 776 898 1037 1045 1058 1235 1273 1357 1412 1438 1441 1730 2861 2928 2932 2996 3009", "structure_Å": "C1 0.00 0.00 0.24; H2 1.38 0.68 0.28; C3 -0.19 0.45 1.69; H4 -1.27 0.39 1.94; H5 0.08 1.52 1.76; C6 0.62 -0.36 2.70; H7 1.70 -0.30 2.48; H8 0.45 0.01 3.72; H9 0.33 -1.43 2.67; Ta(s) -1.20 0.78 -1.54; Ta(s) 1.79 -0.36 -1.18; Si(s) -0.62 -1.67 -0.30"}}, "run_times": ["a search for a fragment's poses with the learned potential PET-MAD (96 atoms): 946 s on 16 vCPUs (Intel Xeon).", "a search for a step's saddles with the learned potential PET-MAD (96 atoms): 492 s on 16 vCPUs (Intel Xeon).", "rev-vdW-DF2 search for a saddle and its ends in our DFT code, with the learned potential PET-MAD choosing the steps, 2 runs (96 atoms): 522 to 1,152 s each on 16 vCPUs (AMD EPYC, Intel Xeon).", "rev-vdW-DF2 relaxation of a slab in our DFT code (87 atoms): 36 s on 16 vCPUs (AMD EPYC).", "rev-vdW-DF2 single point on a slab in our DFT code, with a search for lower electronic states, 3 runs (87 to 96 atoms): 24 to 453 s each on 16 vCPUs (AMD EPYC, Intel Xeon).", "r²SCAN+rVV10 single point on a slab in our DFT code, with a search for lower electronic states, 2 runs (87 to 96 atoms): 135 to 208 s each on 16 vCPUs (AMD EPYC).", "optB88-vdW single point on a slab in our DFT code, with a search for lower electronic states, 2 runs (87 to 96 atoms): 43 to 70 s each on 16 vCPUs (AMD EPYC).", "RPBE single point on a slab in our DFT code, with a search for lower electronic states, 2 runs (87 to 96 atoms): 48 to 50 s each on 16 vCPUs (AMD EPYC).", "searches for saddles and their ends with a learned potential, and not DFT (96 atoms): 20 s on one shared H100.", "rev-vdW-DF2 force constants of an adsorbate by finite differences in our DFT code, 2 runs (96 atoms): 787 to 1,077 s each on 16 vCPUs (Intel Xeon)."]}